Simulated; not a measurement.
{"property": "migration barrier of a dopant or an impurity", "host": "W", "host_structure": "bcc", "guest": "V", "defect": "V on a site of W, paired with a vacancy of W", "definition": "The highest point of the lowest path that was found on which the guest can travel without end in at least one direction, counted from the defect's lowest form (a form is a relaxed local minimum). As for diffusion in equilibrium, the path needn't pass through that form, though a guest that starts there has to get out of it first. Only paths on which the vacancy stays within 4.5 Å of the guest's site count, so the path has any way that the vacancy needs round the guest as well as their exchange. It leaves out the energy to form the vacancy.", "method": "Plane-wave PAW DFT in our DFT code, on the host's r²SCAN lattice, with the supercell fixed and all atoms free. Forms were relaxed from many starts and joined by climbing-image elastic bands, in r²SCAN at 420 eV, in 128 sites with 2×2×2 k-points. In all it took 11 relaxations and 12 bands in r²SCAN. r²SCAN's barrier is from single points on the deciding structures, at 520 eV with 4×4×4 k-points. The moments were free, from one start in which none was reversed. There is no zero-point, thermal, spin–orbit or added dispersion term.", "known_errors": "r²SCAN missed 10 measured activation energies of solutes in Cu and Al by 0.23 eV on average (at worst 0.56 too low). No other host was checked. The search can miss a lower form or path. A second one, with other random starts and twice the effort, moved 3 of 97 barriers by over 0.1 eV. VASP, on the same structures, came within 0.02 eV of 18 r²SCAN barriers of closed-shell defects in hosts with a gap, on average, and 0.11 at worst.", "migration_barrier_eV": {"r2SCAN": 1.99}, "r2SCAN_barrier_is_for_travel": "in all three dimensions", "highest_hop_in_which_the_guest_moves": {"top_over_the_lowest_form_eV": {"r2SCAN": 1.64}, "top_over_its_own_lower_end_in_r2SCAN_as_relaxed_eV": 1.3}, "diffusion_by_thermal_vacancies": {"about": "The activation energy is the formation energy, less the binding (positive if they attract), plus the migration barrier, all in r²SCAN.", "r2SCAN_vacancy_formation_eV": 3.67, "r2SCAN_binding_of_the_lowest_pair_eV": -0.05, "r2SCAN_activation_energy_eV": 5.71}, "directions": {"about": "These are r²SCAN's as relaxed, and those by extent count from form A. Directions and planes are in the conventional cell, and stand for their equivalents, which together may span more dimensions than one path does. All but the lowest had a lighter search, and so are upper bounds.", "r2SCAN_barriers_by_extent_of_travel_eV": {"in all three dimensions": 1.75}}, "path": {"about": "Structures and energies here are r²SCAN's as relaxed, before the final single points, and energies count from form A. A letter stands for all of a form's copies by symmetry, and a hop may be taken either way. Up to five of the lowest forms are listed, with those on the path. Other atoms than those named may lie well off their sites.", "forms": {"A": {"r2SCAN_energy_eV": 0.0, "is": "V on a site of W, with a site of W empty 4.5 Å from its own. Nearest to the guest are 8 W at 2.73 Å and 6 W at 3.15 to 3.16 Å."}, "B": {"r2SCAN_energy_eV": 0.13, "is": "V on a site of W, with a site of W empty 3.2 Å from its own. Nearest to the guest are 8 W at 2.71 to 2.74 Å and 5 W at 3.15 to 3.18 Å."}, "C": {"r2SCAN_energy_eV": 0.14, "is": "V on a site of W, with a site of W empty 2.7 Å from its own. Nearest to the guest are 7 W at 2.71 to 2.74 Å and 6 W at 3.13 to 3.17 Å."}}, "hops": [{"hop": 1, "between": ["C", "B"], "largest_moves": "W by 2.7 Å", "r2SCAN_energies_along_it_eV": [0.14, 0.57, 1.4, 1.75, 1.68, 1.44, 0.64, 0.13], "is_the_highest": true}, {"hop": 2, "between": ["C", "C"], "largest_moves": "V by 2.7 Å", "r2SCAN_energies_along_it_eV": [0.14, 0.58, 1.26, 1.44, 1.44, 1.28, 0.49, 0.14]}], "a_sequence_of_hops_that_repeats": [1, 2, 1], "at_the_highest_saddle": "Nearest to the guest are 8 W at 2.67 to 2.78 Å and 5 W at 3.14 to 3.15 Å.", "r2SCAN_top_of_the_lowest_path_found_that_passes_through_A_as_relaxed_eV": 1.79}, "r2SCAN_as_relaxed_by_sites_in_the_supercell_eV": {"128": 1.75}, "structures": {"about": "The cells are the host's r²SCAN ones. The atoms are those within 4.5 Å of the guest, in Å from it, as r²SCAN relaxed them. The saddle needn't lie beside the lowest form.", "space_group": "Im-3m (229)", "conventional_cell_ang": [[3.169, 0.0, 0.0], [0.0, 3.169, 0.0], [0.0, 0.0, 3.169]], "supercell_ang": [[0.0, 12.676, 0.0], [12.676, 0.0, 0.0], [0.0, 0.0, -12.676]], "lowest_form": ["V 0.00 0.00 0.00", "W 1.58 1.58 -1.56", "W 1.58 1.58 1.56", "W -1.58 1.57 1.57", "W 1.57 -1.58 1.57", "W -1.58 -1.58 1.57", "W -1.58 -1.58 -1.57", "W -1.58 1.57 -1.57", "W 1.57 -1.58 -1.57", "W 0.01 0.00 -3.15", "W 0.01 0.01 3.15", "W 0.02 3.15 0.00", "W 3.15 0.02 0.00", "W -3.16 -0.01 0.00", "W 0.00 -3.16 0.00", "W 0.00 3.16 -3.16", "W 3.16 0.00 -3.16", "W 0.00 3.16 3.16", "W 3.16 0.00 3.16", "W -3.17 3.16 0.00", "W 3.16 -3.17 0.00", "W -3.17 0.00 -3.16", "W -3.17 0.00 3.17", "W 0.00 -3.17 -3.17", "W 0.00 -3.17 3.17", "W -3.17 -3.17 0.00"], "highest_saddle": ["V 0.00 0.00 0.00", "W -1.52 -1.52 -1.59", "W 0.65 0.65 -2.52", "W -1.55 -1.55 1.56", "W -1.55 1.60 1.55", "W 1.60 -1.55 1.55", "W 1.60 1.60 1.53", "W -1.61 1.64 -1.57", "W 1.64 -1.61 -1.57", "W 3.14 0.05 -0.07", "W 0.05 3.14 -0.07", "W -3.14 0.03 -0.01", "W 0.03 -3.14 -0.01", "W 0.03 0.03 3.15", "W -3.13 -3.13 -0.02", "W -3.10 0.04 -3.18", "W 0.04 -3.10 -3.18", "W -3.14 0.03 3.15", "W 0.03 -3.14 3.15", "W 0.03 3.19 3.13", "W 3.19 0.03 3.13", "W -3.15 3.20 -0.02", "W 3.20 -3.15 -0.02"]}, "warnings_in_any_run_including_those_set_aside": {"cutoff_below_recommended": "The cutoff of 420 eV is below the recommended 500 eV.", "lost_moment": "An atom or the cell lost its initial magnetic moment.", "neb_electronic_states": "The barrier may be based on energies from two different electronic states."}, "run_times": ["a stretch of the search, which is many r²SCAN relaxations and elastic bands, in our DFT code, 4 runs (127 atoms): 4,282 to 7,752 s each on 32 vCPUs (Intel Xeon).", "r²SCAN single point, at the higher cutoff and on the finer mesh, in our DFT code, 12 runs (127 atoms): 367 to 2,788 s each on 32 vCPUs (AMD EPYC, Intel Xeon).", "r²SCAN relaxation and single point of a cell without the pair, in our DFT code, 2 runs (127 to 128 atoms): 449 to 454 s each on 16 vCPUs (AMD EPYC).", "r²SCAN relaxation and single point of a cell without the pair, in our DFT code, 4 runs (127 to 128 atoms): 595 to 1,321 s each on 32 vCPUs (AMD EPYC, Intel Xeon)."]}